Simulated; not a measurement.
{"formula": "Tl4PbI6", "space_group": "Pbam", "property": "electronic permittivity and Born charges", "method": {"name": "HSE06 perturbation theory, with the ions held, on the structure from r²SCAN+rVV10", "program": "dft", "known_error": "In our tests of HSE06 on 19 crystals without moments, the electronic permittivity was typically 2% from the measured one, and at worst 35% too low."}, "notes": ["The indices and the reflectance, at normal incidence, hold well below the gap and above the vibrations, and the polarisability is by Clausius and Mossotti's relation. A single permittivity is a mean over directions, and the single index and the reflectance follow from the mean electronic permittivity. The principal indices are listed lowest first, and the birefringence is their spread.", "Tensors have x along a and y in the plane of a and b, and a Born tensor is that of the atom at its site's listed position, with a row for each direction of the field. An element's sites are numbered in the structure's order.", "The structure's stability wasn't tested in HSE06.", "The values leave out spin–orbit coupling.", "The remaining notes are on the crystal's structure and ground state.", "Without spin–orbit coupling, the gap in r²SCAN+rVV10 of a halide of Tl or Pb is typically about 10% too narrow.", "With spin–orbit coupling a gap in r²SCAN+rVV10 is usually too narrow, so it needn't be nearer the real one than the gap without."], "caution": "Some of these results are doubtful; see the notes after them.", "structure": {"cell": {"a": 9.849, "b": 18.967, "c": 4.578}, "sites": [["Tl", "4g", 0.1032, 0.4199, 0], ["Tl", "4g", 0.2021, 0.7046, 0], ["Pb", "2b", 0, 0, 0.5], ["I", "4g", 0.061, 0.8836, 0], ["I", "4h", 0.0959, 0.2855, 0.5], ["I", "4h", 0.1939, 0.5547, 0.5]], "relaxed_in": "r²SCAN+rVV10", "starting_structure": "a measured one from the Crystallography Open Database"}, "values": {"electronic_permittivity": 6.07, "refractive_index": 2.46, "principal_refractive_indices": [2.459, 2.463, 2.467], "birefringence": 0.008, "reflectance_below_the_gap": 0.178, "electronic_polarisability_Å3_per_formula_unit": 64.1, "electronic_permittivity_tensor": [[6.07, 0, 0], [0, 6.05, 0], [0, 0, 6.09]], "born_charges_e": [{"site": "Tl1", "mean": 2.11, "tensor": [[2.07, 0.05, 0], [0.13, 2.13, 0], [0, 0, 2.13]]}, {"site": "Tl2", "mean": 2.17, "tensor": [[2.05, 0.15, 0], [0.22, 2.26, 0], [0, 0, 2.19]]}, {"site": "Pb", "mean": 3.57, "tensor": [[3.88, 0.07, 0], [0.38, 2.92, 0], [0, 0, 3.9]]}, {"site": "I1", "mean": -1.87, "tensor": [[-1.72, 0.35, 0], [0.26, -1.94, 0], [0, 0, -1.96]]}, {"site": "I2", "mean": -2.1, "tensor": [[-1.74, 0.53, 0], [0.43, -1.94, 0], [0, 0, -2.61]]}, {"site": "I3", "mean": -2.09, "tensor": [[-2.6, 0.27, 0], [0.35, -1.97, 0], [0, 0, -1.7]]}]}, "ground_state": {"method": "r²SCAN+rVV10", "program": "dft", "energy_above_hull_meV_per_atom": 0, "magnetic_order": "none"}, "notes_on_the_results": {"notes": ["Those differ slightly, which adds to the error of any difference between the runs, and can by itself fail a check.", "The field's k-mesh was a little too coarse. So HSE06's response is corrected by two thirds of the change that r²SCAN shows from that mesh to a converged one, since HSE06's electronic permittivity changed by about that share in our tests. Uncorrected, the mean electronic permittivity is 5.96.", "The remaining notes are on the crystal's structure and ground state.", "The ground state's band edges weren't searched for again with spin–orbit coupling, so its gap with that may be too wide."]}, "run_times": {"this_property": ["HSE06 single point (22 atoms, 8 k-points): 51 s on 16 vCPUs (Intel Xeon).", "HSE06 DFPT permittivity and Born charges with their ground state (22 atoms, 8 k-points): 38 min on 32 vCPUs (Intel Xeon).", "r²SCAN DFPT permittivity and Born charges with their ground state (22 atoms, 8 k-points): 4.1 min on 16 vCPUs (Intel Xeon).", "r²SCAN DFPT permittivity and Born charges with their ground state (22 atoms, 16 k-points, further k-points of its own for the field's response): 2.5 min on 16 vCPUs (Intel Xeon).", "Together these used 22 vCPU-hours."]}}